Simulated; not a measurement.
{"formula": "Ag2S3", "space_group": "Fdd2", "property": "point defect", "of": {"defect": "Ag vacancy"}, "method": {"name": "r²SCAN+rVV10 supercell at one k-point, searched from several starting structures in PBEsol, corrected for its size, and set against HSE06's band edges", "program": "VASP 6.6.1, with our DFT code for the band edges and the permittivity, and pydefect 0.10.1 for the correction", "known_error": "This sort of defect wasn't checked systematically, but donors' levels deeper than 0.1 eV were 0.4 eV from measured ones on average, and anion vacancies' 0.6 eV; formation energies were 0.5 eV off for Schottky and Frenkel pairs, nearly all in halides, and a like calculation of neutral oxygen vacancies was 0.8 eV off."}, "notes": ["Charges from +3 to −1 were calculated, in a supercell of 50 atoms whose images lie 10.3 Å apart. There, at one mean-value k-point, away from Γ, VASP relaxed eight defect structures with PBEsol, and then, with r²SCAN+rVV10, the best at each charge that the defect held. A relaxation stops, often at its first step in the second functional, once it is predicted to gain under 4 meV more in the first or 8 meV in the second, and that gain is counted. One that runs out of steps may have up to 50 meV left. The size correction (after Kumagai and Oba) uses a static permittivity of 8.5 to 12.4 by axis.", "The remaining notes are on the crystal's structure and ground state.", "r²SCAN+rVV10 puts Cu's and Ag's filled d levels too high, so such a compound's gap is typically 0.6 to 1.1 eV too narrow, and can close."], "caution": "Some of these results are doubtful; see the notes after them.", "values": {"stable_charges": null, "transition_levels": null, "formation_energy_with_fermi_level_at_valence_band_top_eV": null, "formation_energy_with_fermi_level_in_mid_gap_eV": null}, "structure": {"cell": {"a": 12.162, "b": 16.744, "c": 4.385}, "sites": [["Ag", "16b", 0.049, 0.2071, 0], ["S", "8a", 0, 0, 0.3305], ["S", "16b", 0.1077, 0.0624, 0.0461]], "relaxed_in": "r²SCAN+rVV10", "starting_structure": "a calculated one from the Alexandria database"}, "ground_state": {"method": "r²SCAN+rVV10", "program": "our DFT code", "energy_above_hull_meV_per_atom": 113, "magnetic_order": "none"}, "notes_on_the_results": {"notes": ["The band edges are HSE06's, by our DFT code, 1.7 eV apart. Aligned by the mean electrostatic potential, HSE06's valence-band top lies 0.42 eV below r²SCAN+rVV10's, and its conduction-band bottom 0.32 eV above r²SCAN+rVV10's, whose gap is 0.97 eV with the supercell's settings. Unless it is said below, a deep level stays put while those edges move, so its depth changes by that edge's shift.", "The defect's levels aren't settled, since at a charge of +3 the whole cell rearranged. Started from the same rearrangement, the perfect supercell gains nothing that matters in PBEsol, so the rearrangement is the defect's own, and reaches too far for this cell.", "The study goes on without counting those runs of the defect, so none of the numbers below is settled. That leaves no calculated state at a charge of +3, though one there may be stable. It may lie far lower, so any formation energy below may be far too high, and any charge beyond those that were calculated is a guess. As the Fermi level rises through the gap, the defect's charge goes from 0 to −1. (0/−1) is shallow: no deeper state of its hole was found, and a hydrogen-like model with a calculated band mass of 0.53 free-electron masses binds it by roughly 0.074 eV.", "At a charge of −1, its 3 nearest S (at first 2.47 to 2.53 Å away) move about 0.15 Å inwards, and its 2 nearest Ag (at first 2.88 Å away) move by 0.3 to 0.5 Å inwards.", "Formation energy, not settled: −0.50 eV with the Fermi level in mid-gap (0.28 eV at the valence-band top and −1.36 eV at the conduction-band bottom), under the conditions of growth that favour the defect most, with a chemical potential, counted from the element at 0 K, of −0.12 eV for Ag, in equilibrium with solid AgS₂ (structure by analogy) and solid Ag₂S from the Materials Project. Where the energy is below zero, the defect would form until it had moved the Fermi level. These energies put the crystal 113 meV per atom above its competing phases of other formulas, so it is taken as level with them, which narrows the chemical potentials' range or fixes them.", "At a charge of +3 at least one starting structure didn't settle, or rearranged the whole cell, and is left out."]}, "run_times": {"this_property": ["Our DFT code, r²SCAN single point, 2 runs (10 atoms): 8 s (48 k-points) and 15 s (180 k-points) on 4 vCPUs (AMD EPYC).", "Our DFT code, r²SCAN single point with band energies, 5 runs (10 atoms): from 8 s (48 k-points, bands at 17 k-points) to 19 s (48 k-points, bands at 60 k-points) on 4 vCPUs, summing to 60 s.", "Our DFT code, HSE06 single point with band energies (10 atoms, 81 k-points, bands at 4 k-points): 1.8 min on 16 vCPUs (AMD EPYC).", "Our DFT code, r²SCAN DFPT Γ-point phonons, permittivity and Born charges with their ground state (10 atoms, 160 k-points, further k-points of its own for the field's response): 4.3 min on 4 vCPUs (Intel Xeon 6975P-C).", "pydefect, finite-size charge corrections, 7 runs: 1 to 3 s each on 4 vCPUs, summing to 15 s.", "Its runs, timed or not, include those on the perfect crystal, and any on an element, but not those behind its hull of competing phases."]}}